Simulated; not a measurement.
{"formula": "Hf2TiTaN", "space_group": "P4/mmm", "property": "relaxed structure and formation energy", "method": {"name": "r²SCAN", "program": "dft", "known_error": "On compounds other than oxides and halides in our tests, it missed measured formation enthalpies by 0.06 eV per atom and volumes by 1.6% on average. Its competing phases and elements may have used any of our builds. Put on one zero, their energies agreed within 0.13 meV per atom in nine of ten, but about one magnetic run in fifty ended in another state."}, "notes": ["A learned potential took the relaxation's first steps, and DFT finished it. No distortion of lower symmetry was looked for, except any that an order of spins or orbitals brings, so the crystal may be unstable against one.", "The values with spin–orbit coupling rest on a further run, with no atom moved. All the others leave it out.", "The hull is built from a list of measured and predicted phases of these elements, in the same method. Most of those were relaxed by a learned potential and then loosely by DFT, which in a few left the potential's cell as it was.", "In our tests the cohesive energies of 22 transition metals missed by 0.4 eV per atom on average, and a compound carries its elements' errors in proportion.", "The states at the Fermi level are averaged over about 0.1 eV.", "The formation energy is relative to hcp Hf, ω-Ti (lower in r²SCAN than its usual form), bcc Ta and N₂ molecules.", "Our list of phases has no other structure of this formula, so none was compared."], "values": {"formation_energy_eV_per_atom": -0.77, "energy_above_hull_meV_per_atom": 99, "cohesive_energy_eV_per_atom": 6.8, "band_gap_eV": 0.0, "states_at_fermi_level_per_eV_per_atom": 0.56, "unenhanced_sommerfeld_coefficient_mJ_per_K2_per_mol_of_atoms": 1.32, "density_g_per_cm3": 12.11, "volume_Å3_per_atom": 16.45, "magnetic_order": "none", "formation_energy_with_spin_orbit_eV_per_atom": -0.77, "band_gap_with_spin_orbit_eV": 0.0, "states_at_fermi_level_with_spin_orbit_per_eV_per_atom": 0.56, "dimensions_of_bonding": 3, "is_polar": false, "nearest_neighbours_Å": {"Ti–N": 2.05, "Hf–N": 2.24, "Hf–Ta": 3.04}, "neighbours": {"Hf": "2 N at 2.24 Å (180° apart), 4 Ti at 3.04 Å, 4 Ta at 3.04 Å and 4 Hf at 3.17 Å", "Ti": "2 N at 2.05 Å (180° apart), 8 Hf at 3.04 Å and 4 Ta at 3.17 Å", "Ta": "8 Hf at 3.04 Å and 4 Ti at 3.17 Å [cuboctahedron]", "N": "2 Ti at 2.05 Å and 4 Hf at 2.24 Å [NTi₂Hf₄ octahedron]"}, "lowest_mixture_of_other_formulas": [{"formula": "Hf3N", "space_group": "P6_322", "share_of_atoms": 0.4, "formation_energy_eV_per_atom": -1.051, "structure_is_from": "Alexandria"}, {"formula": "HfTi2N", "space_group": "Cmmm", "share_of_atoms": 0.4, "formation_energy_eV_per_atom": -1.117, "structure_is_from": "OQMD"}, {"formula": "Ta", "space_group": "P-42_1m", "share_of_atoms": 0.2, "formation_energy_eV_per_atom": -0.01, "lies_below_the_elements_reference": true, "structure_is_from": "the Materials Project"}], "energy_above_that_mixture_meV_per_atom": 99}, "structure": {"cell": {"a": 4.478, "c": 4.103}, "sites": [["Hf", "2e", 0, 0.5, 0.5], ["Ti", "1a", 0, 0, 0], ["Ta", "1c", 0.5, 0.5, 0], ["N", "1b", 0, 0, 0.5]], "relaxed_in": "r²SCAN", "before_relaxation": {"source": "a calculated one from the Alexandria database", "space_group": "P4/mmm", "cell": {"a": 4.483, "c": 4.129}, "sites": [["Hf", "2e", 0, 0.5, 0.5], ["Ti", "1a", 0, 0, 0], ["Ta", "1c", 0.5, 0.5, 0], ["N", "1b", 0, 0, 0.5]]}}, "notes_on_the_results": {"notes": ["No lower state came from starting with parallel or opposed spins."]}, "run_times": {"relaxation_and_ground_state": ["The learned potential PET-MAD, first guess at the structure, which DFT may not use (5 atoms): 11 s on 4 vCPUs (Intel Xeon).", "r²SCAN single point, 11 runs: from 4 s (5 atoms, 108 k-points, spin-polarised) to 27 s (10 atoms, 192 k-points, spin-polarised, light settings) on 4 vCPUs, summing to 2.7 min.", "r²SCAN relaxation (5 atoms, 432 k-points, 6 steps): 14 s on 4 vCPUs (Intel Xeon).", "r²SCAN single point with band energies (5 atoms, 588 k-points, bands at 249 k-points): 8 s on 4 vCPUs (Intel Xeon).", "r²SCAN single point with density of states (5 atoms, 250 k-points, 2,000-point k-mesh for the density of states): 12 s on 4 vCPUs (Intel Xeon).", "r²SCAN+SOC single point with density of states (5 atoms, 250 k-points, 2,000-point k-mesh for the density of states): 11 s on 16 vCPUs (AMD EPYC).", "Together these used 17 vCPU-minutes."]}}